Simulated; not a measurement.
{"material": "amorphous SiO₂/largely crystalline HfO₂ with an oxide layer of 75% Na and 25% Ta", "family": "dipole layers between amorphous silica and largely crystalline hafnia", "design": {"dopant": "Na", "codopant": "Ta", "share": 25}, "added_cations_1e14_per_cm2": {"Na": 5.44, "Ta": 1.81}, "method": "Learned potentials made this structure. NEP89 quenched the two films, and PET-MAD relaxed them, and then, with every mass set to 25 u, melted the middle of the stack at 5000 K, held it at 3200 K for 4.5 ps, cooled it to 1400 K in 9 ps and then to 100 K, and relaxed it. r²SCAN at 500 eV (PAW, Γ point, dipole correction) then relaxed it for up to 12 steps, towards 0.12 eV/Å. Atoms tagged 0 stayed where the potentials put them, and those tagged 2 moved as one body. The undoped stacks' and crystalline oxides' values were calculated beforehand in the DFT code, with the same PAW files. A threshold shift is the vacuum step of a blank, which is the same stack with a layer of HfO₂, less this stack's.", "check_against_measurements": "This method missed its check: for six elements, differences between mean shifts were 0.32 V off, where 0.25 was allowed and predicting no change gives 0.44. That supports a large change's direction, and not its size. The other quantities are unchecked. No measured shift was compared for Na.", "limits": "There is no silicon channel, gate metal or fixed charge, and the layer was put at the interface by hand. The potentials have no explicit long-range electrostatics. PET-MAD's energies favour large dipoles more than r²SCAN's do, so it probably exaggerates differences between layers. The slab's free faces can set its gap. The melt's height is fixed by an assumed volume for each oxide, which the added thickness mostly repeats.", "note": "This is one small glass. Its step scatters from glass to glass by 0.6 to 1.2 V, depending on the layer, so only the mean of many is a prediction. A state's shares are as the DFT code divides it among the atoms, and another division would give other shares.", "zero_of_the_shifts": "The blank only adds HfO₂ to HfO₂, which should shift nothing, yet its vacuum step lies 0.26 ± 0.05 V from that of the stack with no layer, for an unknown cause. So the zero of these shifts is unsure by about that much, and those from the blank were mostly more negative than the measured ones.", "threshold_shift_of_all_cells_V": {"mean": -1.334, "standard_error": 0.088, "cells": 127, "mean_from_the_stack_with_no_layer": -1.066}, "r2SCAN": {"vacuum_step_hafnia_less_silica_eV": -0.074, "slab_gap_eV": 4.204, "highest_filled_state_shares": {"Si": 0.04, "O": 0.94, "Hf": 0.0, "Ta": 0.0, "Na": 0.02}, "lowest_empty_state_shares": {"Si": 0.25, "O": 0.66, "Hf": 0.02, "Ta": 0.02, "Na": 0.05}, "threshold_shift_V": -1.758, "largest_force_left_eV_per_angstrom": 0.177, "dopants": {"Na": {"effective_coordination_number": 4.18, "oxygen_bond_angstrom": 2.375, "share_of_its_oxygens_on_Si": 0.63, "share_of_its_oxygens_on_Hf": 0.56}, "Ta": {"effective_coordination_number": 5.22, "oxygen_bond_angstrom": 1.955, "share_of_its_oxygens_on_Si": 0.27, "share_of_its_oxygens_on_Hf": 0.82}}, "Si_O_Si_bridges": 42, "oxygens_on_one_Si": 12, "O_O_bonds": 0}, "structure_from_the_learned_potentials": {"cell_angstrom": [10.5, 10.5, 29.0], "elements": "Si O O O O Si O Si O O O O O O O O Si O O O O Si Si O Si Si Si Si O O O O O O O O O Si O O O Si Si O O O Si O Si Si Si Si O O Si O O O O O O O Si Si O O Si Si O Si O O Hf O O O Hf O O Hf O Hf Hf Hf O O O Hf Hf Hf O O O O O O O O O O O Hf O Hf Hf O O O Hf Hf O Hf O Hf O O O O O Hf Hf O O O O O Hf O O O O Hf Hf O Hf O O O O O O O Hf Hf Ta Na O Na Na O Ta Na O Na O O O O Na O", "tags": "1111100110011010000000000111011101111111110010011001101101101011000000012121111111212112121212121221222211211111112122222122211122122111222212221111111111111111", "positions_angstrom": [[1.134, 9.68, 13.604], [4.083, 10.33, 10.694], [10.221, 9.438, 12.795], [3.147, 7.164, 11.75], [1.608, 10.489, 10.2], [8.188, 0.898, 7.024], [1.486, 5.811, 5.376], [2.73, 0.541, 11.236], [0.566, 7.686, 10.984], [5.612, 6.841, 7.372], [10.018, 4.666, 8.635], [8.133, 3.273, 10.249], [1.221, 5.466, 12.283], [2.063, 1.444, 7.996], [8.869, 8.937, 10.604], [3.98, 1.221, 6.047], [5.26, 0.381, 6.618], [0.76, 6.857, 7.691], [5.217, 0.581, 8.218], [10.128, 4.132, 6.128], [8.543, 2.496, 7.351], [6.962, 6.324, 8.171], [1.515, 7.2, 6.285], [6.756, 0.891, 6.212], [4.861, 9.972, 9.326], [1.738, 6.57, 11.235], [9.089, 1.98, 10.625], [10.114, 3.038, 13.38], [9.312, 0.175, 6.05], [3.051, 2.113, 11.111], [7.252, 5.208, 11.827], [5.494, 3.408, 10.963], [3.102, 7.544, 6.498], [9.441, 2.302, 14.646], [2.197, 0.049, 12.675], [4.431, 9.226, 13.946], [6.25, 9.49, 10.083], [2.142, 4.601, 13.32], [1.685, 8.244, 14.02], [10.205, 1.573, 9.465], [6.448, 5.327, 9.431], [4.616, 9.196, 15.565], [1.259, 4.335, 6.089], [4.125, 8.691, 8.633], [1.802, 5.796, 9.811], [7.865, 5.227, 7.305], [2.407, 1.551, 6.365], [8.986, 7.072, 12.509], [8.363, 5.62, 12.937], [0.943, 5.465, 8.512], [9.067, 4.085, 7.384], [7.793, 9.922, 9.882], [3.313, 9.844, 16.255], [0.387, 9.993, 7.915], [9.772, 8.275, 11.778], [1.212, 3.3, 13.71], [1.448, 0.438, 5.669], [8.004, 0.776, 10.805], [4.785, 1.869, 13.082], [7.754, 7.709, 8.603], [9.924, 2.178, 11.998], [8.077, 10.421, 8.37], [6.843, 4.23, 10.588], [4.287, 2.862, 11.974], [0.643, 8.482, 5.732], [5.111, 9.277, 6.293], [0.287, 9.986, 6.291], [4.492, 8.036, 7.176], [2.027, 2.975, 5.632], [0.948, 0.635, 8.916], [1.867, 4.512, 7.592], [3.498, 4.165, 12.543], [8.48, 9.783, 22.086], [2.594, 5.588, 14.499], [4.599, 9.776, 23.572], [5.821, 2.873, 19.171], [2.03, 2.848, 18.368], [7.277, 7.572, 16.27], [4.577, 7.54, 15.745], [4.854, 7.814, 19.559], [8.67, 4.824, 17.916], [7.547, 6.44, 18.183], [0.646, 1.022, 23.183], [2.498, 9.591, 18.106], [7.365, 1.034, 21.803], [8.869, 8.154, 17.948], [0.702, 6.344, 19.757], [5.897, 1.029, 23.196], [9.891, 0.896, 15.98], [3.237, 6.267, 22.092], [3.248, 1.132, 18.141], [1.79, 9.769, 23.61], [8.691, 6.371, 19.954], [4.6, 6.271, 23.574], [6.458, 8.338, 18.551], [1.792, 6.267, 23.611], [8.67, 0.793, 17.741], [7.045, 6.283, 23.624], [1.795, 2.768, 23.61], [3.432, 6.221, 19.999], [4.65, 4.527, 21.609], [0.648, 8.02, 23.187], [4.646, 1.024, 21.611], [0.647, 4.52, 23.186], [3.506, 7.289, 13.806], [0.899, 4.569, 17.929], [4.603, 2.779, 23.566], [0.618, 1.559, 17.469], [9.935, 4.558, 19.444], [10.165, 8.208, 19.461], [8.745, 2.783, 19.918], [4.809, 1.16, 19.436], [3.378, 4.498, 18.0], [2.094, 6.224, 18.363], [9.892, 1.034, 21.599], [3.403, 2.826, 20.015], [9.897, 8.028, 21.604], [4.65, 8.019, 21.614], [9.85, 9.783, 23.557], [5.896, 4.529, 23.198], [8.483, 6.283, 22.092], [3.769, 9.695, 19.842], [7.368, 8.031, 21.806], [7.046, 2.781, 23.618], [7.042, 9.781, 23.616], [8.863, 9.823, 20.015], [4.73, 4.443, 19.479], [6.264, 0.305, 18.446], [2.119, 1.02, 21.795], [9.851, 6.278, 23.565], [3.538, 7.818, 18.096], [8.481, 2.784, 22.088], [3.236, 9.77, 22.093], [0.848, 9.977, 19.322], [9.893, 1.088, 19.435], [1.092, 7.966, 17.772], [9.894, 4.531, 21.603], [2.123, 8.018, 21.802], [7.367, 4.536, 21.808], [2.119, 4.519, 21.797], [0.871, 0.119, 14.883], [9.853, 2.779, 23.559], [5.898, 8.027, 23.201], [3.235, 2.771, 22.088], [7.429, 9.648, 17.368], [5.37, 6.712, 11.217], [8.688, 9.835, 15.794], [7.507, 2.863, 17.844], [5.875, 0.027, 12.677], [7.772, 5.757, 14.408], [6.2, 6.362, 15.356], [9.823, 8.122, 8.724], [0.718, 2.754, 19.794], [9.84, 7.822, 15.807], [5.977, 6.04, 19.458], [5.301, 6.382, 13.606], [6.147, 5.241, 16.812], [6.006, 9.855, 16.052], [3.184, 1.167, 14.56], [9.444, 4.454, 13.04]]}, "structure_after_r2SCAN": {"cell_angstrom": [10.5, 10.5, 29.0], "elements": "Si O O O O Si O Si O O O O O O O O Si O O O O Si Si O Si Si Si Si O O O O O O O O O Si O O O Si Si O O O Si O Si Si Si Si O O Si O O O O O O O Si Si O O Si Si O Si O O Hf O O O Hf O O Hf O Hf Hf Hf O O O Hf Hf Hf O O O O O O O O O O O Hf O Hf Hf O O O Hf Hf O Hf O Hf O O O O O Hf Hf O O O O O Hf O O O O Hf Hf O Hf O O O O O O O Hf Hf Ta Na O Na Na O Ta Na O Na O O O O Na O", "tags": "1111100110011010000000000111011101111111110010011001101101101011000000012121111111212112121212121221222211211111112122222122211122122111222212221111111111111111", "positions_angstrom": [[1.128, 9.869, 13.611], [4.052, 10.349, 10.653], [10.212, 9.529, 12.829], [3.115, 7.428, 11.617], [1.59, 10.544, 10.226], [8.188, 0.898, 7.024], [1.486, 5.811, 5.376], [2.754, 0.61, 11.224], [0.44, 7.744, 10.992], [5.612, 6.841, 7.372], [10.018, 4.666, 8.635], [8.159, 3.376, 10.184], [1.303, 5.714, 12.339], [2.063, 1.444, 7.996], [8.803, 9.021, 10.656], [3.98, 1.221, 6.047], [5.26, 0.381, 6.618], [0.76, 6.857, 7.691], [5.217, 0.581, 8.218], [10.128, 4.132, 6.128], [8.543, 2.496, 7.351], [6.962, 6.324, 8.171], [1.515, 7.2, 6.285], [6.756, 0.891, 6.212], [4.861, 9.972, 9.326], [1.721, 6.739, 11.192], [9.132, 2.103, 10.563], [10.203, 3.348, 13.21], [9.312, 0.175, 6.05], [3.119, 2.172, 11.097], [7.237, 5.332, 11.734], [5.558, 3.402, 10.939], [3.102, 7.544, 6.498], [9.431, 2.718, 14.466], [2.165, 0.229, 12.673], [4.436, 9.497, 13.771], [6.259, 9.532, 10.07], [2.286, 4.823, 13.272], [1.727, 8.462, 14.064], [10.213, 1.617, 9.406], [6.396, 5.339, 9.382], [4.616, 9.554, 15.392], [1.259, 4.335, 6.089], [4.125, 8.691, 8.633], [1.752, 5.859, 9.825], [7.865, 5.227, 7.305], [2.407, 1.551, 6.365], [8.826, 7.254, 12.647], [8.267, 5.724, 12.925], [0.943, 5.465, 8.512], [9.067, 4.085, 7.384], [7.78, 10.037, 9.916], [3.372, 10.36, 16.025], [0.387, 9.993, 7.915], [9.691, 8.365, 11.841], [1.293, 3.544, 13.64], [1.448, 0.438, 5.669], [8.045, 0.905, 10.789], [4.79, 2.097, 13.174], [7.754, 7.709, 8.603], [10.021, 2.393, 11.888], [8.077, 10.421, 8.37], [6.844, 4.293, 10.549], [4.323, 2.965, 11.954], [0.643, 8.482, 5.732], [5.111, 9.277, 6.293], [0.287, 9.986, 6.291], [4.492, 8.036, 7.176], [2.027, 2.975, 5.632], [0.948, 0.635, 8.916], [1.867, 4.512, 7.592], [3.547, 4.336, 12.381], [8.499, 10.532, 21.828], [2.84, 5.793, 14.417], [4.618, 10.525, 23.314], [5.85, 3.584, 18.969], [2.05, 3.575, 18.093], [7.438, 7.766, 15.86], [4.606, 7.903, 15.64], [4.819, 8.537, 19.316], [8.672, 5.534, 17.694], [7.532, 7.121, 18.002], [0.664, 1.771, 22.925], [2.466, 10.329, 17.87], [7.384, 1.783, 21.545], [8.773, 8.894, 17.711], [0.714, 7.067, 19.518], [5.916, 1.778, 22.938], [9.909, 1.408, 15.826], [3.256, 7.016, 21.834], [3.266, 1.854, 17.825], [1.809, 10.518, 23.352], [8.722, 7.134, 19.695], [4.618, 7.02, 23.316], [6.343, 8.984, 18.124], [1.811, 7.016, 23.352], [8.688, 1.48, 17.522], [7.064, 7.032, 23.366], [1.814, 3.517, 23.352], [3.451, 6.94, 19.729], [4.668, 5.276, 21.35], [0.666, 8.769, 22.929], [4.664, 1.773, 21.353], [0.666, 5.268, 22.928], [3.566, 7.599, 13.655], [0.882, 5.285, 17.671], [4.621, 3.528, 23.307], [0.673, 2.184, 17.223], [9.958, 5.264, 19.193], [10.138, 8.918, 19.21], [8.767, 3.508, 19.656], [4.776, 1.92, 19.187], [3.357, 5.229, 17.736], [2.074, 6.948, 18.115], [9.911, 1.783, 21.341], [3.421, 3.568, 19.723], [9.916, 8.777, 21.345], [4.669, 8.768, 21.356], [9.869, 10.532, 23.299], [5.915, 5.278, 22.94], [8.502, 7.032, 21.834], [3.773, 10.451, 19.576], [7.386, 8.78, 21.548], [7.064, 3.529, 23.36], [7.061, 10.53, 23.357], [8.829, 10.553, 19.746], [4.789, 5.198, 19.15], [6.21, 1.05, 18.125], [2.138, 1.768, 21.537], [9.87, 7.026, 23.307], [3.468, 8.553, 17.89], [8.5, 3.533, 21.829], [3.254, 10.519, 21.835], [0.838, 10.683, 19.12], [9.917, 1.811, 19.209], [1.019, 8.693, 17.527], [9.913, 5.28, 21.344], [2.142, 8.767, 21.544], [7.386, 5.285, 21.55], [2.138, 5.268, 21.539], [0.796, 0.349, 14.845], [9.872, 3.528, 23.301], [5.917, 8.776, 22.943], [3.254, 3.52, 21.83], [7.394, 10.374, 17.187], [5.531, 7.042, 11.114], [8.543, 10.482, 15.572], [7.51, 3.584, 17.579], [6.295, 0.496, 13.449], [7.56, 5.551, 14.346], [6.18, 6.603, 15.256], [9.812, 8.124, 8.8], [0.742, 3.475, 19.519], [9.783, 8.432, 15.656], [6.005, 6.823, 19.355], [5.398, 6.796, 13.447], [6.007, 5.764, 16.923], [6.022, 10.268, 15.764], [3.052, 1.57, 14.542], [9.521, 4.739, 12.82]]}, "run_times": ["melt and quench of 2 cells with the learned potential PET-MAD, 64 runs (160 atoms): 1,994 to 6,026 s each on 4 vCPUs (AMD EPYC, Intel Xeon).", "r²SCAN relaxation, 127 runs (160 atoms): 106 to 1,113 s each on 16 vCPUs (AMD EPYC, Intel Xeon).", "HSE06 single point, 4 runs (160 atoms): 590 to 739 s each on 16 vCPUs (AMD EPYC, Intel Xeon)."]}